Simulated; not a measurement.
{"formula": "TlMnAuS2", "space_group": "Cmme", "property": "refractive index and optical absorption", "method": {"name": "r²SCAN by independent particles, moved to HSE06's gap, without excitons, local fields, phonons or spin–orbit coupling", "program": "dft", "known_error": "We have no test on magnets, and in our tests on 54 other crystals with direct gaps over 1.2 eV, it missed the refractive index measured below the gap by 3% on average."}, "notes": ["In a magnet one shift for all transitions is crude, and those within an ion's own shell, which colour many such crystals, are missing. If p, d or f levels of Tl and Au form a band edge, spin–orbit coupling mixes them, which can brighten a weak or forbidden transition, though not one that parity forbids, and can shrink the spread between polarisations.", "The onsets share the error of HSE06's gap. In our tests on 44 magnetic insulators of 3d metals, HSE06 missed the measured gap, mostly an edge of absorption, by 0.7 eV on average, and was usually too wide.", "The remaining notes are on the crystal's structure and ground state.", "With spin–orbit coupling a gap in r²SCAN is usually too narrow, so it needn't be nearer the real one than the gap without.", "r²SCAN can choose the wrong magnetic order, or give one to a crystal that really has none."], "caution": "Some of these results are doubtful; see the notes after them.", "values": {"refractive_index_at_long_wavelengths": 2.9, "electronic_permittivity": 8.4, "refractive_index_at_589_nm": 3.42, "refractive_index_at_589_nm_by_polarisation": {"along a": 3.62, "along b": 3.31, "along c": 3.34}, "birefringence_at_long_wavelengths": 0.2, "birefringence_at_589_nm": 0.31, "abbe_number": null, "onset_of_direct_absorption_at_1_per_μm_eV": 1.59, "onset_above_band_gap_eV": 0.1, "onset_of_direct_absorption_at_10_per_μm_eV": 2.34, "direct_absorption_at_589_nm_per_μm": 5.5, "efficiency_of_an_ideal_solar_cell_0.5_μm_thick_by_direct_absorption_percent": 27.7}, "structure": {"cell": {"a": 5.988, "b": 13.117, "c": 5.953}, "sites": [["Tl", "4g", 0, 0.25, 0.2704], ["Mn", "4a", 0.25, 0, 0], ["Au", "4d", 0, 0, 0.5], ["S", "8m", 0, 0.113, 0.8029]], "relaxed_in": "r²SCAN", "starting_structure": "a calculated one from the Alexandria database"}, "ground_state": {"method": "r²SCAN", "program": "dft", "energy_above_hull_meV_per_atom": 22, "magnetic_order": "antiferromagnetic"}, "notes_on_the_results": {"notes": ["Every transition is moved up by 0.40 eV, which makes the least direct gap 1.55 eV, as in HSE06. The band gap in HSE06 is 1.49 eV, and without phonons nothing is absorbed between the two.", "The transition across r²SCAN's least direct gap is weak: its Kane energy 2|p|²/m is 0.96 eV, as a mean over polarisations (1.8 along a, 0.00 along b and 1.1 along c). That is summed over the 2 transitions within about 0.03 eV of the lowest. The first transition at that point whose mean Kane energy is 1 eV or more lies 0.79 eV higher.", "Some polarisation reaches 1 per μm at 1.56 eV, and at 1.84 eV all of them do, a spread of 0.28 eV. By axis, it is first reached at 1.56 eV along a, 1.84 eV along b and 1.60 eV along c.", "Up to 9 eV, the mean ε₂, smoothed by 0.1 eV, has peaks of 7.4 at 2.9 eV and 12 at 4.8 eV.", "Light of 589 nm lies above the direct gap, so the index there is the real part of a complex one, which we haven't tested and which can change fast with the wavelength. The mean index rises by 0.2294 from 656 to 486 nm, for an Abbe number of 10.6, which doesn't count, since the crystal absorbs at or near those wavelengths.", "Sunlight (AM1.5G) offers 29.4 mA/cm² above the band gap of 1.49 eV, of which a film 500 nm thick on a mirror, with no reflection at its front, absorbs 25.3 by direct transitions. With only the radiative loss of a perfect absorber with that gap, a film's efficiency would be 27.7%.", "Spin–orbit coupling, which is left out, narrows the band gap by an estimated 0.30 eV, and may move the onsets by as much. The absorption at 589 nm could then be much stronger. A solar cell's efficiency could be far from this one.", "The remaining notes are on the crystal's structure and ground state.", "Without a U, the gap in r²SCAN of a compound with moments on an open d shell can be several times too narrow."]}, "run_times": {"this_property": ["HSE06 single point with band energies (20 atoms, 24 k-points, bands at 3 k-points, spin-polarised): 80 s on 16 vCPUs (Intel Xeon).", "PBEsol+U single point (20 atoms, 16 k-points, spin-polarised): 19 s on 4 vCPUs (Intel Xeon).", "HSE06 single point (20 atoms, 24 k-points, spin-polarised): 56 s on 16 vCPUs (Intel Xeon).", "r²SCAN single point with independent-particle optics (20 atoms, 96 k-points, 48-point k-mesh for the optics, 225 bands, k·p interpolation between the k-points, spin-polarised): 2.3 min on 16 vCPUs (Intel Xeon).", "r²SCAN single point with independent-particle optics (20 atoms, 96 k-points, 1 k-point for the optics, 50 empty bands, spin-polarised): 65 s on 16 vCPUs (Intel Xeon).", "Together these used 92 vCPU-minutes."]}}